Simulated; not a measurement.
{"fragment": "Si(CH3)2(OC(CF3)(CHC(CF3)(O)))", "formula": "SiC7H7O2F6", "face": "Cu(111)", "about": "Part of a network of reactions for the thermal atomic layer deposition of Cu on itself. The slab was cut from the crystal at rev-vdW-DF2's lattice (a = 3.608 Å), and is 6.2 Å thick, with its lowest 50% of atoms held. In rev-vdW-DF2's tests of this slab with Cl, CO and an adatom, a finer k-mesh than the energies' moved an energy of adsorption by up to 0.02 eV (1.4%), a wider cell (where the site was the same) by 0.03 eV (2.2%), and more held layers by 0.04 eV (3.0%), where the percentages are of those energies' mean size.", "method": "Plane-wave PAW DFT. rev-vdW-DF2 made the structures and vibrations, from starts that learned potentials proposed, and r²SCAN+rVV10, optB88-vdW and RPBE are single points on those structures. optB88-vdW is close kin to rev-vdW-DF2, so their agreement shows little, and RPBE has no dispersion, so it binds large fragments too weakly. A star marks what is adsorbed. Each fragment is alone in its cell on a clean face, where a film that grows is crowded and rough. Energies are electronic, with no zero-point energy unless they say so. The slab is Cu100, with its lowest 50 atoms held, in a cell of 1.41 nm² by 25 Å, with a dipole correction. Its k-mesh is 2×2 shifted for structures and 3×3 shifted for energies, which are extrapolated from a Gaussian smearing of 0.2 eV. Each energy had a search for lower electronic states. rev-vdW-DF2's also tested for a magnet, and the other methods have spin only where it found one. Free molecules and solids were relaxed in rev-vdW-DF2 too, in cells and meshes of their own, and each method has one cutoff for them and the slab. Atoms count as bonded within 1.22 times the sum of their covalent radii plus 0.1 Å, and hollows of different stacking aren't told apart. Wavenumbers are with the slab held still, so by the reduced mass the stretch of a bond to one of its atoms is too low, by up to about half where that atom is much the lighter.", "search": "The learned potential PET-MAD relaxed 112 starts, which were made by docking it at random sites. It then tried 96 changes to the lowest. Another learned potential relaxed 144 more starts. DFT relaxed 4 of the proposed structures.", "known_errors": ["Against 9 binding energies of H, O and small molecules on Ru, Rh and Ir, derived from measurements, the mean absolute error was 0.33 eV (29% of the mean size) in rev-vdW-DF2, 0.49 (43%) in r²SCAN+rVV10, 0.33 (29%) in optB88-vdW and 0.29 (25%) in RPBE. In rev-vdW-DF2, all of them were too strong. RPBE's error is mostly that of NH₃ and two alkanes, which it binds too weakly or not at all. In rev-vdW-DF2, 7 differences between them of over 0.2 eV (0.61 on average) were 25% off, and 100% had the right sign. So rev-vdW-DF2 missed our pass mark (0.2 eV and 25%, with differences under 50% off and 85% right in sign). Trends between faces are barely tested. No measured case had a halogen, a precursor or a large ligand, or was on Mo or a compound.", "A random 75 early fragments were searched again, about three times as hard and from another seed. In rev-vdW-DF2 that found a state over 0.1 eV lower (3% of a mean formation energy) in 6 of them, by at most 0.8 eV. The larger ones among them had had about 50 to 65 starts on PET-MAD, where later ones have 112."], "first_starts_that_became_something_else_on_PET-MAD": {"cyclo[C(CF3)CHC(CF3)OSi(CH3)2O]*": 3, "cyclo[C(CF3)(O)CHC(CF3)OSi(CH3)2]*": 1, "Si(CH3)2(OC(CF3)(CHC(CF2)(O)))* + F*": 1}, "formation_energy_eV": {"reaction": "7 CH4(g) + SiH4(g) + 2 H2O(g) + 6 HF(g) → Si(CH3)2(OC(CF3)(CHC(CF3)(O)))* + 17.5 H2(g)", "rev-vdW-DF2": 8.95, "r²SCAN+rVV10": 9.02, "optB88-vdW": 8.53, "RPBE": 13.39, "range": "4.86 eV, 49% of their mean size (0.49 eV without RPBE)", "signs": "agree"}, "in_rev-vdW-DF2": {"bonded": "Si to 2 Cu; C to 1 Cu (×2); O to 2 Cu", "bonds_to_the_slab_Å": {"Si5–Cu(s)": [2.39, 2.77], "C11–Cu(s)": [2.09], "C14–Cu(s)": [2.23], "O15–Cu(s)": [2.11, 2.16]}, "own_bonds_Å": {"C1–Si5": 1.88, "Si5–C6": 1.88, "Si5–O10": 1.69, "O10–C11": 1.39, "C11–C12": 1.47, "C12–C14": 1.41, "C14–O15": 1.32, "C14–C16": 1.53, "C16–F17": 1.36, "C16–F18": 1.36, "C16–F19": 1.36, "C11–C20": 1.53, "C20–F21": 1.36, "C20–F22": 1.36, "C20–F23": 1.36}, "bader_charge_e": -0.78, "bader_charges_e": {"C1": -0.71, "Si5": 2.23, "C6": -0.71, "O10": -1.32, "C11": 0.46, "C12": -0.09, "C14": 0.61, "O15": -1.08, "C16": 1.73, "F17": -0.61, "F18": -0.65, "F19": -0.64, "C20": 1.71, "F21": -0.62, "F22": -0.65, "F23": -0.65}, "work_function_eV": {"clean": 5.04, "with_it": 5.09}, "d_band_centre_of_the_bonded_atoms_when_clean_eV": -2.45, "largest_move_of_a_slab_atom_Å": 0.16, "wavenumbers_cm-1": "25 41 44 48 53 67 79 87 104 122 124 145 159 165 178 194 202 210 241 258 271 294 308 320 350 386 421 457 498 519 546 580 606 617 638 662 675 705 708 744 771 776 821 833 888 993 1033 1054 1064 1076 1091 1155 1178 1206 1219 1229 1306 1380 1386 1390 1402 1426 2917 2917 2995 2998 3019 3025 3079", "poses_and_their_eV_above_it_on_the_structures_mesh": [["Si to 2 Cu; C to 1 Cu (×2); O to 2 Cu", 0.0], ["Si to 2 Cu; C to 1 Cu; O to 3 Cu", 0.15]], "structure_Å": "C1 0.00 0.00 3.11; H2 0.21 -0.09 4.19; H3 -1.09 -0.03 2.97; H4 0.37 0.97 2.76; Si5 0.81 -1.45 2.23; C6 0.16 -3.01 3.06; H7 0.65 -3.93 2.71; H8 0.38 -2.91 4.14; H9 -0.93 -3.12 2.94; O10 2.44 -1.51 2.68; C11 3.64 -1.00 2.21; C12 4.72 -1.99 2.26; H13 5.70 -1.66 2.63; C14 4.52 -3.38 2.17; O15 3.41 -3.96 1.72; C16 5.42 -4.25 3.05; F17 4.90 -4.30 4.30; F18 5.51 -5.54 2.62; F19 6.68 -3.77 3.15; C20 3.98 0.24 3.03; F21 4.01 -0.03 4.36; F22 5.20 0.77 2.72; F23 3.05 1.23 2.87; Cu(s) -0.03 -2.91 0.04; Cu(s) 1.20 -0.75 -0.02; Cu(s) 3.80 -0.69 0.15; Cu(s) 5.22 -2.90 0.10; Cu(s) 3.80 -5.20 0.06; Cu(s) 2.48 -2.98 0.04"}, "run_times": ["a search for a fragment's poses with the learned potential PET-MAD (123 atoms): 1,502 s on 16 vCPUs (AMD EPYC).", "relaxations with a learned potential, and not DFT (123 atoms): 46 s on one shared H100.", "rev-vdW-DF2 relaxation of a slab, 5 runs (100 to 123 atoms): 52 to 825 s each on 16 vCPUs (AMD EPYC, Intel Xeon).", "rev-vdW-DF2 single point on a slab, with a search for lower electronic states, 3 runs (100 to 123 atoms): 39 to 812 s each on 16 vCPUs (AMD EPYC, Intel Xeon).", "r²SCAN+rVV10 single point on a slab, with a search for lower electronic states, 2 runs (100 to 123 atoms): 264 to 368 s each on 16 vCPUs (AMD EPYC).", "optB88-vdW single point on a slab, with a search for lower electronic states, 2 runs (100 to 123 atoms): 100 to 194 s each on 16 vCPUs (AMD EPYC, Intel Xeon).", "RPBE single point on a slab, with a search for lower electronic states, 2 runs (100 to 123 atoms): 118 to 140 s each on 16 vCPUs (AMD EPYC, Intel Xeon).", "rev-vdW-DF2 force constants of an adsorbate by finite differences in the DFT code, 4 runs (123 atoms): 1,300 to 3,883 s each on 16 vCPUs (AMD EPYC, Intel Xeon)."]}